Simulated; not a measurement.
{"formula": "MnIr3", "space_group": "I4/mmm", "property": "relaxed structure and formation energy", "method": {"name": "r²SCAN", "program": "dft", "known_error": "On magnetic metals in our tests, it missed measured formation enthalpies by 0.08 eV per atom and volumes by 2% on average. Its competing phases and elements may have used one too. Put on one zero, their energies agreed within 0.13 meV per atom in nine of ten, but about one magnetic run in fifty ended in another state."}, "notes": ["A learned potential took the relaxation's first steps, and DFT finished it. No distortion of lower symmetry was looked for, except any that an order of spins or orbitals brings, so the crystal may be unstable against one.", "The values with spin–orbit coupling rest on a further run, with no atom moved and the spins started along c. All the others leave it out.", "The hull is built from a list of measured and predicted phases of these elements, in the same method. Most of those were relaxed by a learned potential and then loosely by DFT, which in a few left the potential's cell as it was.", "In our tests the cohesive energies of 22 transition metals missed by 0.4 eV per atom on average, and a compound carries its elements' errors in proportion.", "The states at the Fermi level are averaged over about 0.1 eV.", "A label such as Ir1 counts that element's sites, in the structure's order.", "The formation energy is relative to antiferromagnetic δ-Mn (lower in r²SCAN than its usual form) and fcc Ir.", "r²SCAN can give a metal moments that are too large, or that the real one lacks, and can choose the wrong order."], "caution": "Some of these results are doubtful; see the notes after them.", "structure": {"cell": {"a": 3.817, "c": 7.659}, "sites": [["Mn", "2a", 0, 0, 0], ["Ir", "2b", 0, 0, 0.5], ["Ir", "4d", 0, 0.5, 0.25]], "relaxed_in": "r²SCAN", "before_relaxation": {"source": "a calculated one from the Alexandria database", "space_group": "I4/mmm", "cell": {"a": 3.824, "c": 7.662}, "sites": [["Mn", "2a", 0, 0, 0], ["Ir", "2b", 0, 0, 0.5], ["Ir", "4d", 0, 0.5, 0.25]]}}, "values": {"formation_energy_eV_per_atom": -0.237, "energy_above_hull_meV_per_atom": 16, "cohesive_energy_eV_per_atom": 6.39, "band_gap_eV": 0.0, "states_at_fermi_level_per_eV_per_atom": 0.88, "unenhanced_sommerfeld_coefficient_mJ_per_K2_per_mol_of_atoms": 2.08, "density_g_per_cm3": 18.8, "volume_Å3_per_atom": 13.95, "magnetic_order": "antiferromagnetic", "kind_of_order_is_decided_in_this_method": true, "net_moment_μB_per_formula_unit": 0.0, "formation_energy_with_spin_orbit_eV_per_atom": -0.243, "band_gap_with_spin_orbit_eV": 0.0, "states_at_fermi_level_with_spin_orbit_per_eV_per_atom": 0.82, "dimensions_of_bonding": 3, "is_polar": false, "nearest_neighbours_Å": {"Ir–Ir": 2.7, "Mn–Ir": 2.7}, "neighbours": {"Mn": "12 Ir at 2.70 Å [cuboctahedron]", "Ir1": "4 Mn at 2.70 Å and 8 Ir at 2.70 Å [cuboctahedron]", "Ir2": "8 Ir at 2.70 Å and 4 Mn at 2.70 Å [cuboctahedron]"}, "shortest_distances_of_other_pairs_Å": {"Mn–Mn": 3.82}, "lowest_mixture_of_other_formulas": [{"formula": "MnIr7", "space_group": "Fm-3m", "share_of_atoms": 0.667, "formation_energy_eV_per_atom": -0.144, "structure_is_from": "Alexandria"}, {"formula": "MnIr", "space_group": "P4/mmm", "share_of_atoms": 0.333, "formation_energy_eV_per_atom": -0.471, "structure_is_by_analogy": true}], "energy_above_that_mixture_meV_per_atom": 16}, "notes_on_the_results": {"notes": ["Learned potentials relaxed some other structures of this formula and put them higher, and DFT didn't calculate them, so one may still be lower. The nearest are in space groups Pm-3m and P6_3/mmc, and are estimated to lie about 30 and 35 meV per atom higher.", "The relaxed crystal is itself among the listed phases, one built by analogy with a form of FeIr₃."]}, "run_times": {"relaxation_and_ground_state": ["The learned potential PET-OMat, first guess at the structure, which DFT may not use (4 atoms): 6 s on 4 vCPUs (AMD EPYC).", "r²SCAN single point, 9 runs (spin-polarised): from 6 s (4 atoms, 147 k-points) to 23 s (8 atoms, 810 k-points) on 4 vCPUs (AMD EPYC), summing to 1.7 min.", "r²SCAN single point, 2 runs (spin-polarised, light settings): 13 s (8 atoms, 500 k-points) and 14 s (16 atoms, 256 k-points) on 16 vCPUs (AMD EPYC).", "r²SCAN relaxation (4 atoms, 800 k-points, spin-polarised, 5 steps): 13 s on 4 vCPUs (AMD EPYC).", "r²SCAN relaxation, 3 runs (spin-polarised): from 12 s (8 atoms, 810 k-points, 5 steps) to 15 s (4 atoms, 3,888 k-points, 4 steps) on 16 vCPUs (AMD EPYC), summing to 40 s.", "r²SCAN single point with band energies (8 atoms, 810 k-points, bands at 175 k-points, spin-polarised): 16 s on 16 vCPUs (AMD EPYC).", "r²SCAN single point with density of states (8 atoms, 216 k-points, 1,728-point k-mesh for the density of states, spin-polarised): 12 s on 16 vCPUs (AMD EPYC).", "r²SCAN+SOC single point with density of states (8 atoms, 216 k-points, 1,728-point k-mesh for the density of states): 68 s on 16 vCPUs (AMD EPYC).", "Together these used 52 vCPU-minutes."]}}